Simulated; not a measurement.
{"formula": "Dy2CoGa8", "space_group": "P4/mmm", "property": "surface energy and work function", "of": {"face": "(1 0 1)", "terminations": ["Ga, with Ga at 0.45 Å and Dy at 0.76 Å beneath it as cut", "Ga, with Dy at 0.31 Å beneath it as cut"]}, "method": {"name": "r²SCAN on a slab", "program": "our DFT code", "known_error": "In our r²SCAN tests, work functions were 0.2 eV too low on average and up to 0.7 (37 faces of 16 crystals), and five elements' mean surface energies within 21% of measurement; compounds' are untested."}, "notes": ["The slab has no spin, so any moment that Co would take up at the face is left out.", "The surface stress is rough: in our test on one face of a metal, it went from 0.8 to 1.9 N/m with the mesh and the thickness.", "The cut breaks 22.3 Ga–Ga (2.54 to 3.02 Å), 20.3 Dy–Ga (2.96 to 2.99 Å) and 4.1 Co–Ga (2.45 Å) bonds per nm², for the two new faces together.", "The slab's two sides differ, so its energy and stress are their means, and any pair of numbers is in the order of the terminations.", "The slab is bare and stoichiometric. A learned potential (PET-OMat) chose its cut and starting positions, from which r²SCAN relaxed it, with its middle held. A reconstruction may have been missed, and no other thickness was tried.", "The remaining notes are on the crystal's structure and ground state.", "Dy is calculated as trivalent, with its 4f electrons held in the core, so their moment and levels are left out. Its PAW file is pslibrary's, regenerated with an added f projector that was set by agreement with VASP.", "r²SCAN puts the magnetic metals Cr, Fe and Co too low in energy beside many of their compounds, so one that has been made can seem unstable, most of all where that element is among its competing phases."], "caution": "Some of these results are doubtful; see the notes after them.", "values": {"mean_surface_energy_J_per_m2": 1.3, "work_function_eV": [4.05, 3.43], "mean_tensile_surface_stress_averaged_over_directions_N_per_m": 1.4, "outer_atoms_move_out_from_slab_middle_A": [{"Ga": -0.2}, {"Ga": -0.05}]}, "structure": {"cell": {"a": 4.195, "c": 10.99}, "sites": [["Dy", "2g", 0, 0, 0.3057], ["Co", "1a", 0, 0, 0], ["Ga", "2e", 0, 0.5, 0.5], ["Ga", "2h", 0.5, 0.5, 0.3025], ["Ga", "4i", 0, 0.5, 0.1156]], "relaxed_in": "r²SCAN", "starting_structure": "a calculated one from the Materials Project", "slab": {"atoms": 33, "thickness_A": 11.8, "surface_cell": {"a": 4.19, "b": 11.76, "gamma": 90.0}}}, "ground_state": {"method": "r²SCAN", "program": "our DFT code", "energy_above_hull_meV_per_atom": 14, "magnetic_order_without_4f_moments": "none"}, "notes_on_the_results": {"notes": ["Another cut of this face, which the learned potential puts about as low or lower, wasn't calculated to the end or failed a check."]}, "run_times": {"this_property": ["The learned potential PET-OMat, first guess at the structure, which DFT may not use (11 atoms): 7 s on 4 vCPUs (Intel Xeon).", "The learned potential PET-OMat, screening and relaxations of candidate slabs, 3 runs (at most 112 atoms): from 73 s (1 face) to 5.3 min (12 faces) on 16 vCPUs (AMD EPYC), summing to 8.4 min.", "Our DFT code, r²SCAN relaxation in a fixed cell, 4 runs (cell with vacuum): from 46 s (22 atoms, 45 k-points, 6 steps) to 5.2 min (66 atoms, 20 k-points, 13 steps) on 16 vCPUs (AMD EPYC), summing to 8.7 min.", "Our DFT code, r²SCAN single point, 8 runs: from 16 s (11 atoms, 1,105 k-points) to 1.7 min (66 atoms, 35 k-points, cell with vacuum) on 16 vCPUs (AMD EPYC), summing to 6.2 min.", "Together these used 6.2 vCPU-hours.", "These runs were for 4 cuts of its faces together."]}}